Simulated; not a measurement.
{"formula": "Sr2Pd5Ga4", "space_group": "Fmmm", "property": "optical response and colour of a metal", "method": {"name": "r²SCAN", "program": "dft", "known_error": "In our tests on 21 metals, its reflectance near 633 nm missed the measured one by 4 percentage points in the median, but by 19 to 28 in copper, TiN and AuAl₂, and in an earlier test by 38 in VN."}, "notes": ["The spectrum is that of independent particles, without local fields or spin–orbit coupling. The free electrons' damping isn't calculated, but taken as 0.1 eV. The transitions between bands are smeared by 0.1 eV, and their lifetimes, which would smooth peaks and dips, are left out.", "A reflectance is a flat surface's at normal incidence, and the colour is that of its mirror reflection in daylight. They and ε are means over polarisations. The film is free-standing and has that mean ε, and the sunlight is AM1.5G. The sphere is far smaller than the wavelength, and a value for a range is a mean over photon energy.", "The lowest plasmon is taken as the first energy at which ε₁ rises through zero with an ε₂ under 2, or under 5 if that zero is sharp. The strongest peak of energy loss can lie far higher. Over 8 eV ε₁ often grazes zero, so the plasmon can be many eV wide, and another zero could have counted. Its energy hasn't been tested against measurement."], "values": {"unscreened_plasma_energy_of_free_electrons_eV": 3.46, "least_unscreened_plasma_energy_over_polarisations_eV": 2.66, "polarisation_of_plasmon_and_onset": "along c", "lowest_plasmon_eV": 12.15, "interband_onset_eV": null, "reflectance_percent": {"450 nm": 50, "550 nm": 59, "633 nm": 64, "650 nm": 64}, "permittivity_at_633_nm": {"ε1": -7.6, "ε2": 12}, "interband_ε2": {"0.5 eV": 79, "0.75 eV": 69, "1 eV": 43, "1.25 eV": 24, "1.5 eV": 16, "2 eV": 12, "3 eV": 6.3, "5 eV": 4.9}, "plasmonic_quality_−ε1/ε2_at_633_nm": 0.63, "colour_CIELAB": {"L*": 81, "a*": 1, "b*": 9, "C*": 9}, "sunlight_absorbed_by_an_opaque_piece_percent": 38, "daylight_through_a_10_nm_film_percent": 41, "width_of_hyperbolic_range_eV": 0.0, "absorption_of_a_small_sphere_in_water_um2_per_um3": {"400 to 700 nm": 27, "700 to 1350 nm": 5.2}, "mean_interband_ε2_from_800_to_2500_nm": 45}, "structure": {"cell": {"a": 5.756, "b": 9.923, "c": 15.191}, "sites": [["Sr", "8i", 0, 0, 0.3674], ["Pd", "4a", 0, 0, 0], ["Pd", "8e", 0.25, 0.25, 0], ["Pd", "8f", 0.25, 0.25, 0.25], ["Ga", "16m", 0, 0.1613, 0.1281]], "relaxed_in": "r²SCAN", "starting_structure": "a calculated one from the Alexandria database"}, "ground_state": {"method": "r²SCAN", "program": "dft", "energy_above_hull_meV_per_atom": 31, "magnetic_order": "none"}, "notes_on_the_results": {"notes": ["The free electrons' plasma energy is 3.46 eV (2.9 along a, 2.7 along b and 4.5 along c). The plasmon is given for light polarised along c, where the crystal conducts best. With the transitions between bands, the lowest plasmon lies at 12.15 eV, where that polarisation's ε₁ rises through zero and ε₂, with the free electrons' part, is 1.1.", "For light polarised along c, the ε₂ of the transitions between bands is already over 1 at 0.3 eV, the lowest energy that is looked at, so no onset is given. A clear window, in which it stays under 1 just above the plasmon, is looked for only where the plasmon lies under 5 eV.", "At 633 nm, by axis, ε is 0.32 + 17i along a, −3.9 + 12i along b and −19 + 6.8i along c. Depending on the polarisation, it reflects 51% along a, 53% along b and 87% along c, a contrast of 36 points.", "Between 0.5 and 5 eV, a small sphere of it in water absorbs with its most prominent peak at 2.94 eV, where its cross-section for each volume is 52 μm² per μm³ and ε is −3.8 + 3.3i for the polarisation that absorbs most. By 5 eV that cross-section has risen further, to 77. The sphere's plasmon needs ε₁ near −3.5 and a small ε₂.", "From 2.32 eV to 4.36 eV, ε₁ is negative for one polarisation and positive for another, and that is the widest of several such stretches. But to count as hyperbolic it has to be larger in size than ε₂ in both, and no such range is 0.05 eV wide. Within that stretch it comes nearest at 3.40 eV, where ε is 0.95 + 8.3i along a, 2.9 + 7.2i along b and −2.8 + 6.7i along c."]}, "run_times": {"this_property": ["r²SCAN single point with independent-particle optics (11 atoms, 288 k-points, 144-point k-mesh for the optics, 181 bands, k·p interpolation between the k-points): 3.5 min on 4 vCPUs (AMD EPYC)."]}}